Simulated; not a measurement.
{"formula": "CaCo4Sb12", "space_group": "Im-3", "property": "magnetic ground state among collinear orders", "method": {"name": "r²SCAN", "program": "dft", "known_error": "On metals of V to Ni other than oxides and halides in our tests, it told rightly whether a magnet has a net moment or is an antiferromagnet in 82 of 96, made strong magnets' net moments 14% too large on average, and gave moments to 13 of 22 that have no magnetic order. Its competing phases and elements may have used any of our builds. Put on one zero, their energies agreed within 0.13 meV per atom in nine of ten, but about one magnetic run in fifty ended in another state."}, "notes": ["The moments are spins alone, and a site's is that within a sphere whose radius is about 0.4 of its atom's shortest bond.", "The values with spin–orbit coupling rest on a further run, with no atom moved and the spins started along c. All the others leave it out.", "The polarisation is averaged over about 0.1 eV.", "Moments that are too large can reverse the polarisation's sign, as they do in iron.", "r²SCAN puts the magnetic metals Cr, Fe and Co too low in energy beside many of their compounds, so one that has been made can seem unstable, most of all where that element is among its competing phases.", "In our tests r²SCAN made most magnetic metals' net moments too large, a few by over half. A weak moment can be several times too large, and even a large one may not be real."], "caution": "Some of these results are doubtful; see the notes after them.", "values": {"magnetic_order": "ferromagnetic", "kind_of_order_is_decided_in_this_method": true, "net_moment_μB_per_formula_unit": 1.74, "magnetisation_T": 0.053, "site_moments_μB": {"Ca": 0.06, "Co": 0.49}, "spin_polarisation_at_fermi_level_percent": 42, "with_spin_orbit": {"sizes_of_spin_moments_μB": {"Co": 0.5}, "net_spin_moment_μB_per_formula_unit": 1.77}, "without_it_on_the_same_k_points": {"sizes_of_spin_moments_μB": {"Co": 0.5}, "net_spin_moment_μB_per_formula_unit": 1.79}, "list_of_orders": [{"order": "parallel spins", "energy_meV_per_magnetic_atom": 0}, {"order": "no moments", "energy_meV_per_magnetic_atom": 12.8}]}, "structure": {"cell": {"a": 9.15}, "sites": [["Ca", "2a", 0, 0, 0], ["Co", "8c", 0.25, 0.25, 0.25], ["Sb", "24g", 0, 0.1602, 0.3354]], "relaxed_in": "r²SCAN", "starting_structure": "a calculated one from the Alexandria database"}, "ground_state": {"method": "r²SCAN", "program": "dft", "energy_above_hull_meV_per_atom": 56}, "notes_on_the_results": {"notes": ["By their coarse meshes of k-points, the list's energies can be several meV off.", "DFT often gives a metal weak moments that the real one lacks, so this one's may not be real.", "This is the lowest state found from six collinear starts. The list's distances and energies, per Co, are from rougher runs with fewer k-points, on the structure relaxed from parallel spins. With the two compared states relaxed and with the full k-points, the best other state lies 11.6 meV per Co higher.", "It isn't a half-metal: the minority spin has a gap of 0.65 eV, but the Fermi level lies 0.05 eV above it."]}}